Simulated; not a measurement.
{"formula": "Y3NiPd2", "space_group": "P2_1/m", "property": "optical response and colour of a metal", "method": {"name": "r²SCAN", "program": "dft", "known_error": "In our tests on 21 metals, its reflectance near 633 nm missed the measured one by 4 percentage points in the median, but by 19 to 28 in copper, TiN and AuAl₂, and in an earlier test by 38 in VN."}, "notes": ["The spectrum is that of independent particles, without local fields or spin–orbit coupling. The free electrons' damping isn't calculated, but taken as 0.1 eV. The transitions between bands are smeared by 0.1 eV, and their lifetimes, which would smooth peaks and dips, are left out.", "A reflectance is a flat surface's at normal incidence, and the colour is that of its mirror reflection in daylight. They and ε are means over polarisations. The film is free-standing and has that mean ε, and the sunlight is AM1.5G. The sphere is far smaller than the wavelength, and a value for a range is a mean over photon energy.", "The lowest plasmon is taken as the first energy at which ε₁ rises through zero with an ε₂ under 2, or under 5 if that zero is sharp. The strongest peak of energy loss can lie far higher. Over 8 eV ε₁ often grazes zero, so the plasmon can be many eV wide, and another zero could have counted. Its energy hasn't been tested against measurement."], "values": {"unscreened_plasma_energy_of_free_electrons_eV": 3.32, "least_unscreened_plasma_energy_over_polarisations_eV": 2.76, "polarisation_of_plasmon_and_onset": "in the direction in which the crystal conducts best", "lowest_plasmon_eV": 11.53, "interband_onset_eV": null, "reflectance_percent": {"450 nm": 48, "550 nm": 53, "633 nm": 55, "650 nm": 55}, "permittivity_at_633_nm": {"ε1": -3.2, "ε2": 16}, "interband_ε2": {"0.5 eV": 63, "0.75 eV": 42, "1 eV": 30, "1.25 eV": 25, "1.5 eV": 22, "2 eV": 16, "3 eV": 10, "5 eV": 6.6}, "plasmonic_quality_−ε1/ε2_at_633_nm": 0.2, "colour_CIELAB": {"L*": 78, "a*": 0, "b*": 4, "C*": 4}, "sunlight_absorbed_by_an_opaque_piece_percent": 42, "daylight_through_a_10_nm_film_percent": 30, "width_of_hyperbolic_range_eV": 0.0, "absorption_of_a_small_sphere_in_water_um2_per_um3": {"400 to 700 nm": 21, "700 to 1350 nm": 6.1}, "mean_interband_ε2_from_800_to_2500_nm": 34}, "structure": {"cell": {"a": 5.508, "b": 4.446, "c": 10.65, "beta": 97.17}, "sites": [["Y", "2e", 0.0952, 0.25, 0.2831], ["Y", "2e", 0.2392, 0.25, 0.9575], ["Y", "2e", 0.3878, 0.25, 0.6246], ["Ni", "2e", 0.7203, 0.25, 0.8593], ["Pd", "2e", 0.5719, 0.25, 0.1902], ["Pd", "2e", 0.8553, 0.25, 0.5285]], "relaxed_in": "r²SCAN", "starting_structure": "a guess, made by putting other elements into another crystal's structure, and relaxing or resizing it with learned potentials"}, "ground_state": {"method": "r²SCAN", "program": "dft", "energy_above_hull_meV_per_atom": 16, "magnetic_order": "none"}, "notes_on_the_results": {"notes": ["The free electrons' plasma energy is 3.32 eV (3.9 along b, 3.2 at 3° from c and 2.8 nearly perpendicular to the bc plane). The plasmon is given for light polarised in the direction in which the crystal conducts best. That polarisation's ε₁ first rises through zero at 3.22 eV, but with an ε₂ of 8.8 that is too damped to count as a plasmon. The lowest zero that is sharp, or has little loss, is the plasmon at 11.53 eV.", "For light polarised in the direction in which the crystal conducts best, the ε₂ of the transitions between bands is already over 1 at 0.3 eV, the lowest energy that is looked at, so no onset is given. A clear window, in which it stays under 1 just above the plasmon, is looked for only where the plasmon lies under 5 eV.", "At 633 nm, depending on the polarisation, the reflectance runs from 52 to 58%, a contrast of 6 points.", "The absorption of a small sphere of it in water has no strong, clear peak between 0.5 and 5 eV, but rises to 73 μm² per μm³ by 5 eV. The sphere's plasmon needs ε₁ near −3.5 and a small ε₂.", "From 0.48 eV to 1.30 eV, ε₁ is negative for one polarisation and positive for another, and that is the widest of several such stretches. But to count as hyperbolic it has to be larger in size than ε₂ in both, and no such range is 0.05 eV wide. Within that stretch it comes nearest at 1.08 eV, where ε is −19 + 23i along b and 3.4 + 33i nearly perpendicular to the bc plane."]}, "run_times": {"this_property": ["r²SCAN single point with independent-particle optics (12 atoms, 224 k-points, 56-point k-mesh for the optics, 223 bands, k·p interpolation between the k-points): 54 s on 16 vCPUs (AMD EPYC)."]}}